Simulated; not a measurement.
{"formula": "Ni3Bi2S2", "space_group": "R-3m", "property": "plasma frequency and Fermi velocity", "method": {"name": "r²SCAN", "program": "The DFT code and BoltzTraP2 26.3.1", "known_error": "In our tests on 28 metals, its plasma frequencies missed the measured ones by 13% in the median and were mostly too high, most of all in the magnets Fe and FeSn, at 1.7 and 2.6 times the measured."}, "notes": ["BoltzTraP2 interpolated the bands from 189 irreducible k-points. The sums over the Fermi surface are at 300 K, without spin–orbit coupling. The plasma frequency is Drude's, unscreened. All electrons are taken to have one mean free path λ, which isn't calculated. Correlations that make electrons heavier are left out."], "structure": {"cell": {"a": 5.807, "c": 12.936}, "sites": [["Ni", "9d", 0.5, 0, 0.5], ["Bi", "3a", 0, 0, 0], ["Bi", "3b", 0, 0, 0.5], ["S", "6c", 0, 0, 0.2725]], "relaxed_in": "r²SCAN", "starting_structure": "a calculated one from the Materials Project"}, "values": {"plasma_frequency_eV": 4.78, "rms_fermi_velocity_1e5_m_per_s": 6.17, "resistivity_times_mean_free_path_1e-16_ohm_m2": 14.0, "lowest_plasma_frequency_eV": 4.69, "highest_plasma_frequency_eV": 4.96, "resistivity_times_mean_free_path_along_best_axis_1e-16_ohm_m2": 13.0, "resistivity_times_mean_free_path_along_worst_axis_1e-16_ohm_m2": 14.6}, "ground_state": {"method": "r²SCAN", "program": "dft", "energy_above_hull_meV_per_atom": 57, "magnetic_order": "none"}, "notes_on_the_results": {"notes": ["The plasma frequency is 4.69 eV in the ab plane and 4.96 along c, with a root mean square of 4.78. On their own k-mesh, these sums have 0.41 states per eV and atom at the Fermi level.", "The resistivity times λ is 14.6 × 10⁻¹⁶ Ω m² in the ab plane and 13.0 along c, with a harmonic mean of 14.0.", "The remaining notes are on the crystal's structure and ground state.", "The crystal lies 57 meV per atom above another structure of this formula, one from the Materials Project in space group C2/m."]}, "run_times": {"this_property": ["r²SCAN single point with band energies, 2 runs (7 atoms, 7×7×7 k-mesh): 13 s (bands at 77 k-points) and 32 s (bands at 189 k-points) on 4 vCPUs (Intel Xeon).", "r²SCAN single point with band energies (7 atoms, 7×7×7 k-mesh, bands at 320 k-points): 20 s on 16 vCPUs (Intel Xeon).", "BoltzTraP2, band interpolation and Boltzmann transport, 2 runs (7 atoms, 3 bands): 6 s (189 irreducible k-points) and 7 s (77 irreducible k-points) on 4 vCPUs (AMD EPYC).", "Together these used 9.2 vCPU-minutes."]}}